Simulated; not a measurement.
{"formula": "CaCu6As4", "space_group": "I4/mmm", "property": "orbital make-up of the electronic states", "method": {"name": "r²SCAN, with Löwdin's projections of the states", "program": "our DFT code", "known_error": "In our tests on 61 crystals, our DFT code and VASP agreed within 0.05 eV on a centre and 1 point on a share nine times in ten, but another choice of orbitals often changes a share by 10 to 60% of itself, and typically moves a centre by 0.1 eV, or by 0.3 for an early metal's d and 0.7 for a metal's p."}, "notes": ["Our DFT code projects the states on free atoms' orbitals, made orthogonal by Löwdin's method, and our own script averages over energy, so counts and shares are approximate.", "A shell's centre is the mean energy of the middle 80% of its filled states, over all its element's atoms, and its marks are the means around their 10% and 90% points. Its count includes its share of the bonds, so a formally empty shell has one too.", "Energies are from the Fermi level, and states are counted down to −12 eV, or −17 for As 4s and As 4p. A shell may have gaps between its marks, so its centre is a mean and needn't be a level. Weight in a distant band can pull a mark far out, and the centre too.", "Densities of states are of both spins, and are converged to about 5%, except beside narrow peaks and in dips. Those at the Fermi level are averaged over about 0.1 eV, so beside a steep edge they take in its tail.", "The rest of the states lies in shells that aren't named, such as most elements' outer s, or in no orbital, as between the atoms. Most metals' empty p shells aren't projected on, so their neighbours' counts and shares take in part of that weight.", "The empty d shell of Ca is projected on for the shares, and not for the counts.", "The d shell of Ca is wide enough to take in part of the neighbours' states, so its weight at the Fermi level can be too high."], "values": {"filled_shells": {"Cu 3d": {"electrons_per_atom": 9.7, "centre_eV": -3.17, "lower_mark_eV": -4.5, "upper_mark_eV": -1.9}, "As 4s": {"electrons_per_atom": 1.7, "centre_eV": -11.89, "lower_mark_eV": -13.3, "upper_mark_eV": -5.6}, "As 4p": {"electrons_per_atom": 4.2, "centre_eV": -4.13, "lower_mark_eV": -6.4, "upper_mark_eV": -0.8}}, "states_at_the_fermi_level_per_eV_per_atom": 0.3, "mean_states_per_eV_per_atom_in_ranges_from_the_fermi_level": {"−1.5 to 0 eV": 0.44, "−0.3 to 0 eV": 0.33, "0 to 0.3 eV": 0.25, "0 to 1.5 eV": 0.22}, "shares_at_the_fermi_level_percent": {"As 4p": 53, "Cu 3d": 31, "Ca 3d": 4, "As 4s": 3, "the rest": 9}, "states_at_the_fermi_level_per_eV_per_atom_of_its_element": {"Ca 3d": 0.14, "Cu 3d": 0.17, "As 4s": 0.026, "As 4p": 0.44}}, "structure": {"cell": {"a": 4.078, "c": 21.478}, "sites": [["Ca", "2a", 0, 0, 0], ["Cu", "4d", 0, 0.5, 0.25], ["Cu", "8g", 0, 0.5, 0.1205], ["As", "4e", 0, 0, 0.1863], ["As", "4e", 0, 0, 0.441]], "relaxed_in": "r²SCAN", "starting_structure": "a calculated one from the Alexandria database"}, "ground_state": {"method": "r²SCAN", "program": "our DFT code", "energy_above_hull_meV_per_atom": 17, "magnetic_order": "none"}, "notes_on_the_results": {"notes": ["Within 1.5 eV of the Fermi level the density of states, per eV and atom and averaged over about 0.1 eV, is highest (0.72) at the lower end of that range. Within 1.5 eV of the Fermi level it is lowest (0.14) at the upper end of that range."]}, "run_times": {"this_property": ["Our DFT code, r²SCAN single point with density of states, 2 runs (11 atoms, 9×9×9 k-mesh, 16×16×16 k-mesh for the density of states): 40 to 44 s each on 16 vCPUs (AMD EPYC).", "Of these, the runs added for the analysis of the shells (methods run: r²SCAN) used 12 vCPU-minutes.", "Of these, the runs added for the analysis of the Fermi level (methods run: r²SCAN) used 11 vCPU-minutes.", "A calculation may also rest on runs that weren't added for it."]}}